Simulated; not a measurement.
{"formula": "C16H12N2O8Zn", "space_group": "Fdd2", "property": "band gap", "method": {"name": "HSE06, without phonons or spin–orbit coupling, but for the values that name the coupling", "program": "dft", "known_error": "In our tests on crystals other than halides to which it gave 4 to 6 eV, HSE06 missed 14 measured band gaps by 0.4 eV on average, nearly always too narrow, and 28 edges of absorption by as much, either way."}, "notes": ["HSE06's band edges were sought on its k-mesh, at points where the ground state's bands lie at or near their edges, and where its own levels pointed to a narrower gap. So a place that symmetry doesn't fix is usually taken from those bands, and is only rough.", "Coordinates of k are in the reciprocal axes of the conventional cell."], "values": {"band_gap_eV": 4.18, "gap_type": "indirect", "valence_top_at": "near k = (0, 0, 0.4)", "conduction_bottom_at": "Γ", "least_direct_gap_eV": 4.23, "least_direct_gap_at": "Γ", "band_gap_with_spin_orbit_eV": 4.18}, "structure": {"cell": {"a": 12.28, "b": 34.5, "c": 7.14}, "sites": [["N", "16b", 0.0591, 0.1738, 0.0018], ["H", "16b", -0.0035, 0.2685, 0.4813], ["H", "16b", 0.0047, 0.2111, 0.211], ["H", "16b", 0.0391, 0.1515, 0.2687], ["H", "16b", 0.0765, 0.069, 0.8217], ["H", "16b", 0.0879, 0.125, 0.6005], ["H", "16b", 0.1289, 0.2256, 0.1019], ["Zn", "8a", 0, 0, 0.3109], ["C", "16b", 0.0481, 0.2134, 0.0792], ["C", "16b", 0.0536, 0.074, 0.2046], ["C", "16b", 0.0513, 0.144, 0.1229], ["C", "16b", 0.0585, 0.106, 0.0623], ["C", "16b", 0.0715, 0.0986, 0.8718], ["C", "16b", 0.0736, 0.1672, 0.8162], ["C", "16b", 0.079, 0.1295, 0.7496], ["C", "16b", 0.0895, 0.1999, 0.6778], ["O", "16b", 0.0464, 0.0399, 0.1346], ["O", "16b", 0.0531, 0.1949, 0.5188], ["O", "16b", 0.0581, 0.0822, 0.373], ["O", "16b", 0.1048, 0.4784, 0.9877]], "relaxed_in": "r²SCAN+rVV10", "starting_structure": "a measured one from the Crystallography Open Database"}, "ground_state": {"method": "r²SCAN+rVV10", "program": "dft", "energy_above_hull_meV_per_atom": 218, "band_gap_eV": 3.0, "magnetic_order": "none"}, "notes_on_the_results": {"notes": ["Spin–orbit coupling doesn't change the gap in r²SCAN on this structure, and so is taken not to change HSE06's."]}, "run_times": {"this_property": ["HSE06 single point with band energies (78 atoms, 15 k-points, bands at 4 k-points): 56 s on 32 vCPUs (AMD EPYC).", "r²SCAN single point, 2 runs (78 atoms): 11 s (15 k-points) and 25 s (64 k-points) on 16 vCPUs (AMD EPYC).", "r²SCAN single point with band energies, 2 runs (78 atoms, 15 k-points): 18 s (bands at 13 k-points) and 21 s (bands at 22 k-points) on 16 vCPUs (AMD EPYC).", "r²SCAN+SOC single point with band energies (78 atoms, 15 k-points, with a search for the band edges over many further k-points): 3.4 min on 16 vCPUs (AMD EPYC).", "Together these used 1.7 vCPU-hours.", "Of these, the runs added for a study of the band edges with spin–orbit coupling (methods run: r²SCAN, r²SCAN+SOC) used 75 vCPU-minutes.", "A calculation may also rest on runs that weren't added for it."]}}